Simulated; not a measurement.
{"formula": "TlSnBrF2", "space_group": "P2_1/m", "property": "relaxed structure and formation energy", "method": {"name": "r²SCAN+rVV10", "program": "our DFT code"}, "notes": ["The values with spin–orbit coupling rest on a further run, with no atom moved. All the others leave it out. In our tests on six compounds, our DFT code and VASP differed by 0.01 eV per atom on average in the coupling's effect on the formation energy.", "The hull is built from a list of measured and predicted phases of these elements, in the same method. Most of those were relaxed by a learned potential and then loosely by DFT, which in a few left the potential's cell as it was.", "Without spin–orbit coupling, which lowers free atoms of Tl, Pb, Bi and Po, the cohesive energy is too high.", "A label such as F1 counts that element's sites, in the structure's order.", "Our list of phases has no other structure of this formula, so none was compared.", "Without spin–orbit coupling, the gap in r²SCAN+rVV10 of a halide of Tl or Pb is typically about 10% too narrow.", "With spin–orbit coupling a gap in r²SCAN+rVV10 is usually too narrow, so it needn't be nearer the real one than the gap without."], "caution": "Some of these results are doubtful; see the notes after them.", "structure": {"cell": {"a": 6.233, "b": 4.334, "c": 9.058, "beta": 101.3}, "sites": [["Tl", "2e", 0.1816, 0.25, 0.4254], ["Sn", "2e", 0.2059, 0.25, 0.9248], ["Br", "2e", 0.6053, 0.25, 0.2996], ["F", "2e", 0.9386, 0.25, 0.0562], ["F", "2e", 0.9537, 0.25, 0.7447]], "relaxed_in": "r²SCAN+rVV10", "before_relaxation": {"source": "a calculated one from the Alexandria database", "space_group": "P2_1/m", "cell": {"a": 7.332, "b": 4.432, "c": 8.519, "beta": 100.23}, "sites": [["Tl", "2e", 0.2208, 0.25, 0.4388], ["Sn", "2e", 0.1839, 0.25, 0.9183], ["Br", "2e", 0.6013, 0.25, 0.2849], ["F", "2e", 0.9364, 0.25, 0.0517], ["F", "2e", 0.9942, 0.25, 0.7048]]}}, "values": {"formation_energy_eV_per_atom": -1.817, "energy_above_hull_meV_per_atom": 33, "cohesive_energy_eV_per_atom": 3.63, "band_gap_eV": 2.96, "gap_is_direct": false, "least_direct_gap_eV": 3.09, "density_g_per_cm3": 6.1, "volume_Å3_per_atom": 23.99, "magnetic_order": "none", "formation_energy_with_spin_orbit_eV_per_atom": -1.775, "band_gap_with_spin_orbit_eV": 2.8, "least_direct_gap_with_spin_orbit_eV": 2.94, "dimensions_of_bonding": 3, "is_polar": false, "nearest_neighbours_Å": {"Sn–F": 2.03, "Tl–F": 2.7, "Tl–Br": 3.07}, "neighbours": {"Tl": "2 F at 2.70 Å (107° apart) and 4 Br (1 at 3.07, 2 at 3.37 and 1 at 3.55 Å) [2 more F at 3.39 to 3.46 Å]", "Sn": "4 F (1 at 2.03, 1 at 2.23 and 2 at 2.37 Å) and 2 Br at 3.34 Å [1 more Br at 3.80 Å]", "Br": "4 Tl (1 at 3.07, 2 at 3.37 and 1 at 3.55 Å) and 2 Sn at 3.34 Å", "F1": "3 Sn (1 at 2.23 and 2 at 2.37 Å)", "F2": "1 Sn at 2.03 Å and 2 Tl at 2.70 Å"}, "shortest_distances_of_other_pairs_Å": {"Tl–Tl": 3.58, "Sn–Sn": 3.81}, "lowest_mixture_of_other_formulas": [{"formula": "SnF2", "space_group": "Pbcn", "share_of_atoms": 0.6, "formation_energy_eV_per_atom": -2.446, "structure_is_from": "our own calculations"}, {"formula": "TlBr", "space_group": "Pm-3m", "share_of_atoms": 0.4, "formation_energy_eV_per_atom": -0.954, "structure_is_from": "the Materials Project"}], "energy_above_that_mixture_meV_per_atom": 33}, "notes_on_the_results": {"notes": ["DFT reaches this structure both by itself and after a learned potential has taken the relaxation's first steps. No distortion of lower symmetry was looked for, except any that an order of spins or orbitals brings, so the crystal may be unstable against one.", "The crystal's relaxation moved far from the starting structure.", "Through its 4 Br and 2 F, Tl shares edges with 6 Tl and 3 Sn, and corners with 2 Tl (Tl–Br–Tl 140°) and 4 Sn. Through its 2 Br and 4 F, Sn shares edges with 3 Tl and 4 Sn, and corners with 4 Tl.", "The formation energy is relative to hcp Tl, grey Sn, solid Br₂ and F₂ molecules.", "The SnF₂ in the mixture lies 5 meV per atom below a measured form, which is in space group C2/c (COD 1523455).", "No moments survive from a start with parallel spins.", "The band gap is indirect, from a point near k = (0.44, 0, −0.31) to a point near k = (0.5, 0.46, 0). The least direct gap lies at a point near k = (0.5, 0.46, 0). Here k is in the reciprocal axes of the conventional cell."], "on_the_method": {"known_error": "On compounds with a large volume per atom in our tests, it missed measured formation enthalpies by 0.06 eV per atom and volumes by 1.7% on average. Its competing phases and elements may have used any of our builds. Put on one zero, their energies agreed within 0.13 meV per atom in nine of ten, but about one magnetic run in fifty ended in another state."}}, "run_times": {"relaxation_and_ground_state": ["The learned potential PET-MAD, first guess at the structure, which DFT may not use (10 atoms): 13 s on 4 vCPUs (Intel Xeon).", "Our DFT code, r²SCAN+rVV10 single point, 3 runs (10 atoms): from 9 s (32 k-points) to 16 s (36 k-points, spin-polarised) on 4 vCPUs (Intel Xeon), summing to 41 s.", "Our DFT code, r²SCAN+rVV10 relaxation, 2 runs (10 atoms): 5 s (168 k-points, 2 steps) and 8 s (36 k-points, 9 steps) on 16 vCPUs (AMD EPYC).", "Our DFT code, r²SCAN+rVV10 relaxation, 2 runs (10 atoms): 11 s (32 k-points, 3 steps) and 29 s (24 k-points, 11 steps) on 4 vCPUs (Intel Xeon).", "Our DFT code, r²SCAN+rVV10 single point with band energies (10 atoms, 36 k-points, bands at 109 k-points): 4 s on 16 vCPUs (AMD EPYC).", "Our DFT code, r²SCAN+rVV10 single point with band energies, 2 runs (10 atoms, 36 k-points): 11 s (bands at 20 k-points) and 13 s (bands at 26 k-points) on 4 vCPUs (Intel Xeon).", "Our DFT code, r²SCAN+rVV10+SOC single point with band energies, 2 runs (10 atoms, 32 k-points): 7 s (with a search for the band edges over many further k-points) and 8 s (bands at 15 k-points) on 16 vCPUs.", "Together these used 16 vCPU-minutes."]}}